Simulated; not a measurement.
{"formula": "MoCr2Ga", "space_group": "P4_2/mmc", "property": "plasma frequency and Fermi velocity", "method": {"name": "r²SCAN", "program": "The DFT code and BoltzTraP2 26.3.1", "known_error": "In our tests on 28 metals, its plasma frequencies missed the measured ones by 13% in the median and were mostly too high, most of all in the magnets Fe and FeSn, at 1.7 and 2.6 times the measured."}, "notes": ["BoltzTraP2 interpolated the bands from 2000 irreducible k-points. The sums over the Fermi surface are at 300 K, without spin–orbit coupling, averaged over magnetic domains. The plasma frequency is Drude's, unscreened. All electrons are taken to have one mean free path λ, which isn't calculated. Correlations that make electrons heavier are left out.", "These are the figures of the magnetic order that is given, and can change much with that order.", "The remaining notes are on the crystal's structure and ground state.", "r²SCAN puts the magnetic metals Cr, Fe and Co too low in energy beside many of their compounds, so one that has been made can seem unstable, most of all where that element is among its competing phases.", "r²SCAN can give a metal moments that are too large, or that the real one lacks, and can choose the wrong order."], "caution": "The crystal's structure or ground state is in some doubt; see the notes after the results.", "values": {"plasma_frequency_eV": 3.43, "rms_fermi_velocity_1e5_m_per_s": 3.51, "resistivity_times_mean_free_path_1e-16_ohm_m2": 16.5, "lowest_plasma_frequency_eV": 2.66, "highest_plasma_frequency_eV": 4.61, "resistivity_times_mean_free_path_along_best_axis_1e-16_ohm_m2": 10.2, "resistivity_times_mean_free_path_along_worst_axis_1e-16_ohm_m2": 23.9}, "structure": {"cell": {"a": 4.798, "c": 4.864}, "sites": [["Mo", "2e", 0, 0, 0.25], ["Cr", "4k", 0.2521, 0.5, 0.5], ["Ga", "2c", 0, 0.5, 0]], "relaxed_in": "r²SCAN", "starting_structure": "a calculated one from the Open Quantum Materials Database"}, "ground_state": {"method": "r²SCAN", "program": "dft", "energy_above_hull_meV_per_atom": 123, "magnetic_order": "antiferromagnetic"}, "notes_on_the_results": {"notes": ["The plasma frequency is 2.66 eV in the ab plane and 4.61 along c, with a root mean square of 3.43. On their own k-mesh, these sums have 0.51 states per eV and atom at the Fermi level.", "The resistivity times λ is 23.9 × 10⁻¹⁶ Ω m² in the ab plane and 10.2 along c, with a harmonic mean of 16.5.", "The remaining notes are on the crystal's structure and ground state.", "In its magnetic order, a distortion strains the crystal by up to 0.4%, which is averaged out in the structure that is given."]}, "run_times": {"this_property": ["r²SCAN single point with band energies, 9 runs (8 atoms, 864 k-points, spin-polarised): from 31 s (bands at 123 k-points) to 91 s (bands at 320 k-points) on 16 vCPUs (Intel Xeon), summing to 8.5 min.", "BoltzTraP2, band interpolation and Boltzmann transport, 4 runs (8 atoms, 12 bands): from 6 s (285 irreducible k-points) to 28 s (2,000 irreducible k-points) on 4 vCPUs (AMD EPYC), summing to 50 s.", "Together these used 2.3 vCPU-hours."]}}